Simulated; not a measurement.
{"formula": "Na3Cd3OsO8", "space_group": "R-3m", "property": "relaxed structure and formation energy", "method": {"name": "r²SCAN", "program": "dft", "known_error": "On oxides and halides in our tests, it missed measured formation enthalpies by 0.07 eV per atom and volumes by 1% on average. Its competing phases and elements may have used any of our builds. Put on one zero, their energies agreed within 0.13 meV per atom in nine of ten, but about one magnetic run in fifty ended in another state."}, "notes": ["A learned potential took the relaxation's first steps, and DFT finished it. No distortion of lower symmetry was looked for, except any that an order of spins or orbitals brings, so the crystal may be unstable against one.", "The values with spin–orbit coupling rest on a further run, with no atom moved and the spins started along c. All the others leave it out.", "The hull is built from a list of measured and predicted phases of these elements, in the same method. Most of those were relaxed by a learned potential and then loosely by DFT, which in a few left the potential's cell as it was.", "In our tests the cohesive energies of 22 transition metals missed by 0.4 eV per atom on average, and a compound carries its elements' errors in proportion.", "The states at the Fermi level are averaged over about 0.1 eV.", "A label such as O1 counts that element's sites, in the structure's order.", "The formation energy is relative to bcc Na, hcp Cd, hcp Os and O₂ molecules.", "Our list of phases has no other structure of this formula, so none was compared.", "Without a U, r²SCAN can turn an insulating oxide or halide with moments into a metal.", "The magnetic orders were compared without spin–orbit coupling, which is strong on Os, and can change which is lowest.", "r²SCAN can give a metal moments that are too large, or that the real one lacks, and can choose the wrong order."], "caution": "Some of these results are doubtful; see the notes after them.", "values": {"formation_energy_eV_per_atom": -1.391, "energy_above_hull_meV_per_atom": 44, "cohesive_energy_eV_per_atom": 3.88, "band_gap_eV": 0.0, "states_at_fermi_level_per_eV_per_atom": 0.32, "unenhanced_sommerfeld_coefficient_mJ_per_K2_per_mol_of_atoms": 0.75, "density_g_per_cm3": 5.88, "volume_Å3_per_atom": 13.64, "magnetic_order": "ferromagnetic", "kind_of_order_is_decided_in_this_method": true, "net_moment_μB_per_formula_unit": 1.0, "formation_energy_with_spin_orbit_eV_per_atom": -1.393, "band_gap_with_spin_orbit_eV": 0.0, "states_at_fermi_level_with_spin_orbit_per_eV_per_atom": 0.35, "dimensions_of_bonding": 3, "is_polar": false, "nearest_neighbours_Å": {"Os–O": 1.9, "Cd–O": 2.2, "Na–O": 2.37}, "neighbours": {"Na": "6 O (4 at 2.37 and 2 at 2.50 Å) [NaO₆ octahedron, angles 69 to 111°]", "Cd": "6 O (2 at 2.20 and 4 at 2.39 Å) [CdO₆ octahedron, angles 68 to 112°]", "Os": "6 O at 1.90 Å [OsO₆ octahedron]", "O1": "3 Cd at 2.20 Å and 3 Na at 2.50 Å", "O2": "1 Os at 1.90 Å, 2 Na at 2.37 Å and 2 Cd at 2.39 Å"}, "shortest_distances_of_other_pairs_Å": {"Na–Cd": 3.29, "Na–Os": 3.29, "Na–Na": 3.33, "Cd–Cd": 3.33, "Cd–Os": 3.33}, "lowest_mixture_of_other_formulas": [{"formula": "Na3OsO5", "space_group": "P3_121", "share_of_atoms": 0.6, "formation_energy_eV_per_atom": -1.554, "structure_is_from": "the Materials Project"}, {"formula": "CdO", "space_group": "Fm-3m", "share_of_atoms": 0.4, "formation_energy_eV_per_atom": -1.257, "structure_is_from": "the Materials Project"}], "energy_above_that_mixture_meV_per_atom": 44}, "structure": {"cell": {"a": 6.657, "c": 15.99}, "sites": [["Na", "9d", 0.5, 0, 0.5], ["Cd", "9e", 0.5, 0, 0], ["Os", "3a", 0, 0, 0], ["O", "6c", 0, 0, 0.2664], ["O", "18h", 0.1347, 0.8653, 0.0682]], "relaxed_in": "r²SCAN", "before_relaxation": {"source": "a calculated one from the Alexandria database", "space_group": "R-3m", "cell": {"a": 6.769, "c": 16.283}, "sites": [["Na", "9d", 0.5, 0, 0.5], ["Cd", "9e", 0.5, 0, 0], ["Os", "3a", 0, 0, 0], ["O", "6c", 0, 0, 0.2668], ["O", "18h", 0.1342, 0.8658, 0.068]]}}, "notes_on_the_results": {"notes": ["Through its 6 O, Na shares edges with 4 Na, 4 Cd and 2 Os, and corners with 6 Cd. Through its 6 O, Cd shares edges with 4 Na, 4 Cd and 2 Os, and corners with 6 Na. Through its 6 O, Os shares edges with 6 Na and 6 Cd.", "The Os ions lie on a symmetry axis and, by a rough count from the net moment, may have their d level partly filled. Uniform strains that split it led to no clearly lower state, but no run started from a Jahn–Teller distortion that alternates from ion to ion. So r²SCAN could have missed a gap that needs such a distortion, or an order of the orbitals or charges.", "Its Fermi level lies about 0.3 eV above a gap of about 0.9 eV, with 1 electron between them for every 15 atoms."]}, "run_times": {"relaxation_and_ground_state": ["The learned potential PET-MAD, first guess at the structure, which DFT may not use (15 atoms): 10 s on 4 vCPUs (AMD EPYC).", "r²SCAN single point, 8 runs (15 atoms): from 15 s (108 k-points, light settings) to 39 s (4×4×4 k-mesh, spin-polarised) on 4 vCPUs (Intel Xeon), summing to 3.6 min.", "r²SCAN single point, 9 runs (spin-polarised): from 8 s (15 atoms, 256 k-points, light settings) to 3.8 min (60 atoms, 128 k-points) on 16 vCPUs, summing to 6.4 min.", "r²SCAN relaxation (15 atoms, 6×6×6 k-mesh, spin-polarised, 6 steps): 23 s on 16 vCPUs (Intel Xeon).", "r²SCAN single point with band energies, 2 runs (15 atoms, 8×8×8 k-mesh, spin-polarised): 24 s (bands at 13 k-points) and 31 s (bands at 116 k-points) on 16 vCPUs (Intel Xeon).", "r²SCAN single point with density of states (15 atoms, 108 k-points, 864-point k-mesh for the density of states, spin-polarised): 11 s on 16 vCPUs (AMD EPYC).", "r²SCAN+SOC single point with density of states (15 atoms, 108 k-points, 864-point k-mesh for the density of states): 38 s on 16 vCPUs (Intel Xeon).", "Together these used 2.5 vCPU-hours."]}}